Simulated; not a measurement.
{"material": "PdGe on 3C-SiC(001)", "family": "contacts to silicon carbide", "design": {"semiconductor": "3C-SiC", "face": "(001)", "contact": "PdGe"}, "name": "PdGe on 3C-SiC(001)", "semiconductor": "3C-SiC", "semiconductor_face": "(001)", "contact": "PdGe", "contact_structure": "MnP type", "contact_space_group": "Pnma", "spin": "none, so any magnetic order is left out", "terminating_element": null, "segregated_element": null, "method": "Periodic cells of alternating semiconductor and contact, each with two interfaces and its own orientation of the contact, which takes the strain. The learned potential PET-MAD chose each cell's endings and arrangement. Our DFT code then relaxed all but the semiconductor's middle in r²SCAN (PAW, 480 eV). A barrier joins r²SCAN's Fermi level to the bulk's HSE06 band edges through the electrostatic potential in that middle, with spin–orbit coupling in the valence edge. It and the interface energy are means of the cell's two interfaces. The interface energy is against the bulk semiconductor and the strained contact, whose strain energy is the learned potential's, at the chemical potentials given, which are in the middle of any range that is left free, and against the pure element for any added atoms. That with no reservoir has each cell at the potentials that favour it least, of those that the two crystals allow. A relaxation has settled once its forces are under 0.12 eV/Å and the next step promises under 0.03 eV, or once they are under 0.35 eV/Å and two steps have gained under 0.03 eV.", "check_against_measurements": {"summary": "This method failed its comparison with measurements on such contacts. Against 8 published barriers of cleanly laid or reacted contacts on bare 6H-SiC, it was 0.39 eV off (root mean square), and 0.18 eV too high on average. Seven more, on oxygen-covered 3C-SiC, were 0.71 eV too low. Over all 15, the difference between two contacts was 0.51 eV off, which is worse than the 0.41 eV of predicting none, and had the right sign in only 12 of 23 pairs that differ by 0.2 eV or more. Most compounds, and interface energies, are unchecked. The calculated gaps are 0.11 to 0.14 eV under the measured ones in Hara's thesis (Kyoto University). So these values are this method's, and aren't known to be a real contact's.", "properties": {}}, "notes": ["every interface is clean and at 0 K; the search lets the outer 3 to 4 Å of each crystal mix, which for a reactive metal can take up most or all of the contact, as that may be only 11 Å thick", "the search is short and can miss the lowest arrangement, and the barriers have no image lowering or band bending", "the k-mesh is shifted to leave out the zone's centre, so states at a band's very edge aren't sampled; a negative barrier means that the Fermi level lies in the band, and its size is rough", "VASP supplied the band edges' small steps from the k-mesh to the true extrema, and the spin–orbit shift"], "electron_barrier_eV": 0.62, "hole_barrier_eV": 1.6, "hse06_band_gap_eV": 2.22, "interface_energy_J_per_m2": 1.34, "interface_energy_with_no_reservoir_J_per_m2": 1.91, "values_are": "means over the cells", "cells_without_a_result": 0, "barrier_standard_error_eV": 0.16, "barrier_standard_error_is": "from the 0.27 eV by which such a contact's cells usually scatter", "chemical_potentials_against_the_elements_eV": {"Si": -0.36, "C": -0.36, "Pd": -0.42, "Ge": -0.42}, "cells": [{"contact_face": "(100)", "contact_strains_percent": [4.6, -5.4], "area_angstrom2": 66.3, "formula": "C63Ge24Pd30Si70", "electron_barrier_eV": 0.72, "hole_barrier_eV": 1.51, "interface_energy_J_per_m2": 1.26, "rough_electron_barriers_at_the_semiconductors_upper_and_lower_faces_from_the_field_in_its_middle_eV": [0.58, 0.85], "k_mesh": [4, 4, 1], "largest_force_eV_per_angstrom": 0.065, "relaxation_settled": true, "thickest_mixed_layer_angstrom": 0.0, "contact_atoms": 54, "contact_atoms_over_3.6_angstrom_from_the_semiconductors": 36, "structure_from_the_learned_potential": {"lattice_angstrom": [[3.079, 6.157, 0.0], [-9.236, 3.079, 0.0], [3.63, -3.437, 34.856]], "species": ["Pd", "Pd", "Pd", "Pd", "Pd", "Pd", "Ge", "Ge", "Ge", "Ge", "Ge", "Ge", "Pd", "Pd", "Pd", "Pd", "Pd", "Pd", "Si", "Si", "Si", "Si", "Si", "Si", "Si", "C", "C", "C", "C", "C", "C", "C", "Si", "Si", "Si", "Si", "Si", "Si", "Si", "C", "C", "C", "C", "C", "C", "C", "Si", "Si", "Si", "Si", "Si", "Si", "Si", "C", "C", "C", "C", "C", "C", "C", "Si", "Si", "Si", "Si", "Si", "Si", "Si", "C", "C", "C", "C", "C", "C", "C", "Si", "Si", "Si", "Si", "Si", "Si", "Si", "C", "C", "C", "C", "C", "C", "C", "Si", "Si", "Si", "Si", "Si", "Si", "Si", "C", "C", "C", "C", "C", "C", "C", "Si", "Si", "Si", "Si", "Si", "Si", "Si", "C", "C", "C", "C", "C", "C", "C", "Si", "Si", "Si", "Si", "Si", "Si", "Si", "C", "C", "C", "C", "C", "C", "C", "Si", "Si", "Si", "Si", "Si", "Si", "Si", "C", "C", "C", "C", "C", "C", "C", "Si", "Si", "Si", "Si", "Si", "Si", "Si", "Pd", "Pd", "Pd", "Pd", "Pd", "Pd", "Ge", "Ge", "Ge", "Ge", "Ge", "Ge", "Pd", "Pd", "Pd", "Pd", "Pd", "Pd", "Ge", "Ge", "Ge", "Ge", "Ge", "Ge", "Pd", "Pd", "Pd", "Pd", "Pd", "Pd", "Ge", "Ge", "Ge", "Ge", "Ge", "Ge"], "cartesian_positions_angstrom": [[-0.921, 4.984, -15.244], [-6.08, 2.094, -15.209], [-5.199, 4.818, -15.221], [-3.157, 1.674, -15.136], [-8.172, 5.02, -15.094], [2.029, 4.682, -15.045], [-3.055, 5.968, -14.272], [-1.116, 2.741, -14.01], [-8.158, 2.773, -13.955], [-4.637, 2.914, -13.319], [0.529, 5.655, -13.132], [-6.878, 5.709, -13.066], [-1.698, 4.699, -12.56], [-4.57, 5.152, -12.493], [-3.351, 7.703, -12.284], [-2.703, 1.799, -12.259], [0.253, 1.549, -12.161], [-6.42, 7.908, -12.136], [-4.623, 1.548, -10.523], [-4.704, 7.694, -10.367], [-1.405, 1.541, -10.342], [-1.123, 4.603, -10.311], [-5.06, 4.638, -10.29], [-7.512, 4.615, -10.275], [1.333, 4.614, -10.272], [-4.633, 3.062, -9.337], [-1.522, 6.182, -9.332], [-1.5, 3.077, -9.26], [-4.658, 6.168, -9.255], [1.55, 6.188, -9.231], [-7.712, 3.044, -9.232], [-7.696, 6.157, -9.191], [-3.083, 3.091, -8.235], [-3.074, 6.154, -8.233], [-6.154, 3.046, -8.18], [-0.005, 6.198, -8.177], [-6.157, 9.234, -8.143], [0.007, 3.072, -8.128], [-6.165, 6.172, -8.128], [-3.079, 4.621, -7.125], [-3.072, 7.673, -7.095], [-3.086, 1.572, -7.095], [-6.152, 4.599, -7.082], [-0.005, 4.643, -7.081], [0.001, 1.535, -7.053], [-6.159, 7.705, -7.049], [-4.61, 4.613, -6.003], [-1.548, 4.626, -6.003], [-4.618, 1.542, -5.998], [-1.548, 1.549, -5.988], [-4.609, 7.69, -5.987], [-7.689, 4.611, -5.981], [1.532, 4.628, -5.979], [-1.543, 3.089, -4.903], [-1.541, 6.16, -4.904], [-7.697, 6.158, -4.898], [1.534, 6.166, -4.895], [-4.616, 3.078, -4.904], [-4.615, 6.15, -4.903], [-7.692, 3.073, -4.895], [0.0, 0.0, -3.81], [0.0, 3.079, -3.81], [-6.157, 3.079, -3.81], [-6.157, 6.157, -3.81], [0.0, 6.157, -3.81], [-3.079, 3.079, -3.81], [-3.079, 6.157, -3.81], [0.0, 1.539, -2.721], [0.0, 4.618, -2.721], [-6.157, 4.618, -2.721], [-6.157, 7.696, -2.721], [-3.079, 1.539, -2.721], [-3.079, 4.618, -2.721], [-3.079, 7.696, -2.721], [-4.618, 7.696, -1.633], [-7.696, 4.618, -1.633], [-4.618, 1.539, -1.633], [-4.618, 4.618, -1.633], [1.539, 4.618, -1.633], [-1.539, 1.539, -1.633], [-1.539, 4.618, -1.633], [-7.696, 3.079, -0.544], [-7.696, 6.157, -0.544], [-4.618, 3.079, -0.544], [-4.618, 6.157, -0.544], [1.539, 6.157, -0.544], [-1.539, 3.079, -0.544], [-1.539, 6.157, -0.544], [-3.079, 6.157, 0.544], [-6.157, 3.079, 0.544], [0.0, 6.157, 0.544], [-3.079, 3.079, 0.544], [-6.157, 6.157, 0.544], [0.0, 0.0, 0.544], [0.0, 3.079, 0.544], [-3.079, 7.696, 1.633], [-6.157, 4.618, 1.633], [-3.079, 1.539, 1.633], [-3.079, 4.618, 1.633], [-6.157, 7.696, 1.633], [0.0, 1.539, 1.633], [0.0, 4.618, 1.633], [-1.539, 4.618, 2.721], [-4.618, 1.539, 2.721], [1.539, 4.618, 2.721], [-1.539, 1.539, 2.721], [-4.618, 4.618, 2.721], [-4.618, 7.696, 2.721], [-7.696, 4.618, 2.721], [-1.539, 6.157, 3.81], [-4.618, 3.079, 3.81], [1.539, 6.157, 3.81], [-1.539, 3.079, 3.81], [-4.618, 6.157, 3.81], [-7.696, 3.079, 3.81], [1.539, 3.079, 3.81], [0.004, 3.077, 4.898], [0.001, 6.153, 4.899], [-6.157, 6.153, 4.9], [0.002, -0.004, 4.902], [-3.078, 3.078, 4.897], [-3.081, 6.156, 4.898], [-6.16, 3.077, 4.901], [-3.08, 4.618, 5.988], [-3.079, 1.537, 5.986], [0.007, 4.613, 5.993], [0.013, 1.54, 5.991], [-6.166, 7.688, 5.996], [-3.093, 7.693, 5.993], [-6.15, 4.616, 5.998], [-1.538, 4.612, 7.068], [-4.625, 1.542, 7.067], [-1.531, 1.536, 7.065], [-4.634, 7.681, 7.086], [-7.685, 4.621, 7.087], [-4.61, 4.603, 7.09], [1.539, 4.618, 7.098], [-1.534, 6.154, 8.135], [-1.549, 3.075, 8.138], [-7.711, 3.07, 8.156], [1.546, 6.16, 8.179], [-4.615, 3.073, 8.181], [-4.623, 6.13, 8.193], [-7.682, 6.165, 8.206], [-0.03, 3.075, 9.225], [-3.054, 6.132, 9.228], [-6.167, 3.012, 9.242], [-0.006, 6.351, 9.254], [-0.009, 0.064, 9.289], [-3.062, 2.894, 9.308], [-6.144, 6.125, 9.351], [-5.462, 7.852, 11.021], [-2.504, 7.574, 11.041], [-6.915, 4.404, 11.044], [-0.065, 4.574, 11.048], [-2.946, 4.638, 11.052], [-0.564, 1.666, 11.08], [0.08, 6.899, 11.852], [-4.889, 3.576, 12.042], [-7.264, 6.656, 12.104], [-1.419, 3.549, 12.826], [-8.53, 3.524, 12.879], [-3.643, 6.557, 12.9], [-4.554, 1.617, 13.798], [-1.496, 1.297, 13.857], [-6.528, 4.714, 13.907], [0.592, 4.753, 13.916], [-5.713, 7.458, 13.966], [-3.567, 4.326, 13.994], [-6.664, 2.444, 14.984], [0.533, 2.482, 14.981], [-1.536, 5.559, 14.985], [-5.105, 5.518, 15.765], [2.064, 5.555, 15.756], [-3.091, 2.415, 15.687], [-2.096, 7.43, 16.799], [-7.196, 4.36, 16.766], [-0.02, 4.401, 16.78], [-5.01, 7.762, 16.846], [-0.934, 1.662, 16.797], [-2.965, 4.682, 16.843], [-5.01, 3.506, 17.907], [-7.106, 6.609, 17.877], [0.049, 6.661, 17.864], [-3.526, 6.568, 18.687], [-8.666, 3.547, 18.606], [-1.456, 3.613, 18.64]]}, "structure_relaxed_in_r2scan": {"lattice_angstrom": [[3.079, 6.157, 0.0], [-9.236, 3.079, 0.0], [3.504, -3.327, 34.898]], "species": ["Pd", "Pd", "Pd", "Pd", "Pd", "Pd", "Ge", "Ge", "Ge", "Ge", "Ge", "Ge", "Pd", "Pd", "Pd", "Pd", "Pd", "Pd", "Si", "Si", "Si", "Si", "Si", "Si", "Si", "C", "C", "C", "C", "C", "C", "C", "Si", "Si", "Si", "Si", "Si", "Si", "Si", "C", "C", "C", "C", "C", "C", "C", "Si", "Si", "Si", "Si", "Si", "Si", "Si", "C", "C", "C", "C", "C", "C", "C", "Si", "Si", "Si", "Si", "Si", "Si", "Si", "C", "C", "C", "C", "C", "C", "C", "Si", "Si", "Si", "Si", "Si", "Si", "Si", "C", "C", "C", "C", "C", "C", "C", "Si", "Si", "Si", "Si", "Si", "Si", "Si", "C", "C", "C", "C", "C", "C", "C", "Si", "Si", "Si", "Si", "Si", "Si", "Si", "C", "C", "C", "C", "C", "C", "C", "Si", "Si", "Si", "Si", "Si", "Si", "Si", "C", "C", "C", "C", "C", "C", "C", "Si", "Si", "Si", "Si", "Si", "Si", "Si", "C", "C", "C", "C", "C", "C", "C", "Si", "Si", "Si", "Si", "Si", "Si", "Si", "Pd", "Pd", "Pd", "Pd", "Pd", "Pd", "Ge", "Ge", "Ge", "Ge", "Ge", "Ge", "Pd", "Pd", "Pd", "Pd", "Pd", "Pd", "Ge", "Ge", "Ge", "Ge", "Ge", "Ge", "Pd", "Pd", "Pd", "Pd", "Pd", "Pd", "Ge", "Ge", "Ge", "Ge", "Ge", "Ge"], "cartesian_positions_angstrom": [[-0.816, 4.877, -15.229], [-5.993, 2.0, -15.17], [-5.047, 4.691, -15.183], [-3.062, 1.508, -15.125], [-8.028, 4.926, -15.026], [2.137, 4.578, -15.047], [-2.911, 5.898, -14.191], [-1.029, 2.584, -14.089], [-8.106, 2.68, -13.95], [-4.578, 2.796, -13.275], [0.593, 5.586, -13.165], [-6.732, 5.579, -12.947], [-1.594, 4.487, -12.576], [-4.386, 5.022, -12.459], [-3.4, 7.712, -12.268], [-2.633, 1.722, -12.282], [0.262, 1.587, -12.163], [-6.396, 7.868, -12.145], [-4.634, 1.551, -10.516], [-4.711, 7.704, -10.34], [-1.402, 1.559, -10.328], [-1.172, 4.613, -10.299], [-5.059, 4.635, -10.275], [-7.51, 4.624, -10.25], [1.344, 4.613, -10.276], [-4.634, 3.057, -9.326], [-1.535, 6.188, -9.33], [-1.506, 3.082, -9.241], [-4.666, 6.178, -9.246], [1.546, 6.192, -9.238], [-7.719, 3.048, -9.218], [-7.711, 6.168, -9.172], [-3.089, 3.093, -8.223], [-3.084, 6.156, -8.224], [-6.157, 3.043, -8.172], [-0.012, 6.204, -8.178], [-6.164, 9.235, -8.142], [0.0, 3.077, -8.115], [-6.173, 6.181, -8.122], [-3.082, 4.624, -7.116], [-3.077, 7.675, -7.084], [-3.09, 1.569, -7.088], [-6.156, 4.604, -7.081], [-0.009, 4.648, -7.077], [-0.006, 1.535, -7.048], [-6.166, 7.71, -7.041], [-4.614, 4.616, -6.001], [-1.55, 4.63, -6.0], [-4.621, 1.542, -5.994], [-1.552, 1.549, -5.985], [-4.613, 7.693, -5.983], [-7.693, 4.612, -5.98], [1.527, 4.632, -5.976], [-1.543, 3.089, -4.901], [-1.542, 6.161, -4.9], [-7.698, 6.159, -4.897], [1.532, 6.167, -4.891], [-4.617, 3.08, -4.901], [-4.616, 6.152, -4.9], [-7.692, 3.075, -4.893], [0.0, 0.0, -3.81], [0.0, 3.079, -3.81], [-6.157, 3.079, -3.81], [-6.157, 6.157, -3.81], [0.0, 6.157, -3.81], [-3.079, 3.079, -3.81], [-3.079, 6.157, -3.81], [0.0, 1.539, -2.721], [0.0, 4.618, -2.721], [-6.157, 4.618, -2.721], [-6.157, 7.696, -2.721], [-3.079, 1.539, -2.721], [-3.079, 4.618, -2.721], [-3.079, 7.696, -2.721], [-4.618, 7.696, -1.633], [-7.696, 4.618, -1.633], [-4.618, 1.539, -1.633], [-4.618, 4.618, -1.633], [1.539, 4.618, -1.633], [-1.539, 1.539, -1.633], [-1.539, 4.618, -1.633], [-7.696, 3.079, -0.544], [-7.696, 6.157, -0.544], [-4.618, 3.079, -0.544], [-4.618, 6.157, -0.544], [1.539, 6.157, -0.544], [-1.539, 3.079, -0.544], [-1.539, 6.157, -0.544], [-3.079, 6.157, 0.544], [-6.157, 3.079, 0.544], [0.0, 6.157, 0.544], [-3.079, 3.079, 0.544], [-6.157, 6.157, 0.544], [0.0, 0.0, 0.544], [0.0, 3.079, 0.544], [-3.079, 7.696, 1.633], [-6.157, 4.618, 1.633], [-3.079, 1.539, 1.633], [-3.079, 4.618, 1.633], [-6.157, 7.696, 1.633], [0.0, 1.539, 1.633], [0.0, 4.618, 1.633], [-1.539, 4.618, 2.721], [-4.618, 1.539, 2.721], [1.539, 4.618, 2.721], [-1.539, 1.539, 2.721], [-4.618, 4.618, 2.721], [-4.618, 7.696, 2.721], [-7.696, 4.618, 2.721], [-1.539, 6.157, 3.81], [-4.618, 3.079, 3.81], [1.539, 6.157, 3.81], [-1.539, 3.079, 3.81], [-4.618, 6.157, 3.81], [-7.696, 3.079, 3.81], [1.539, 3.079, 3.81], [0.001, 3.077, 4.895], [-0.0, 6.156, 4.899], [-6.156, 6.152, 4.894], [0.001, 0.001, 4.902], [-3.081, 3.079, 4.893], [-3.08, 6.159, 4.897], [-6.159, 3.078, 4.903], [-3.088, 4.618, 5.976], [-3.08, 1.543, 5.988], [0.002, 4.611, 5.987], [0.001, 1.547, 5.994], [-6.159, 7.686, 5.98], [-3.081, 7.695, 5.999], [-6.153, 4.619, 5.993], [-1.554, 4.607, 7.053], [-4.611, 1.547, 7.08], [-1.544, 1.549, 7.077], [-4.635, 7.684, 7.08], [-7.69, 4.631, 7.085], [-4.613, 4.617, 7.086], [1.549, 4.603, 7.074], [-1.544, 6.144, 8.129], [-1.565, 3.089, 8.165], [-7.715, 3.078, 8.131], [1.551, 6.15, 8.143], [-4.603, 3.086, 8.196], [-4.627, 6.14, 8.189], [-7.682, 6.166, 8.201], [-0.025, 3.105, 9.248], [-3.064, 6.177, 9.238], [-6.181, 3.032, 9.214], [-0.0, 6.047, 9.166], [-0.008, 0.078, 9.256], [-3.067, 3.111, 9.335], [-6.15, 6.143, 9.36], [-5.621, 7.902, 11.028], [-2.691, 7.662, 11.038], [-6.812, 4.351, 11.067], [0.018, 4.672, 11.096], [-2.971, 4.765, 11.138], [-0.416, 1.651, 11.066], [0.032, 7.369, 11.226], [-4.853, 3.53, 12.127], [-7.296, 6.547, 12.152], [-1.37, 3.534, 12.765], [-8.56, 3.475, 12.931], [-3.62, 6.545, 12.974], [-4.594, 1.634, 13.833], [-1.574, 1.294, 13.758], [-6.564, 4.683, 13.946], [0.592, 4.701, 13.954], [-5.718, 7.396, 13.977], [-3.497, 4.288, 14.013], [-6.702, 2.428, 15.024], [0.47, 2.444, 15.0], [-1.498, 5.586, 15.009], [-5.113, 5.496, 15.785], [2.066, 5.579, 15.744], [-3.079, 2.388, 15.714], [-2.109, 7.444, 16.857], [-7.211, 4.333, 16.825], [-0.032, 4.41, 16.834], [-5.025, 7.746, 16.905], [-0.926, 1.653, 16.852], [-2.95, 4.686, 16.854], [-5.012, 3.513, 17.954], [-7.136, 6.6, 17.917], [0.05, 6.692, 17.926], [-3.526, 6.56, 18.719], [-8.667, 3.518, 18.678], [-1.464, 3.594, 18.682]]}}, {"contact_face": "(001)", "contact_strains_percent": [6.2, 1.3], "area_angstrom2": 66.3, "formula": "C77Ge24Pd32Si84", "electron_barrier_eV": 0.5, "hole_barrier_eV": 1.72, "interface_energy_J_per_m2": 1.25, "k_mesh": [4, 4, 1], "largest_force_eV_per_angstrom": 0.072, "relaxation_settled": true, "thickest_mixed_layer_angstrom": 0.0, "contact_atoms": 56, "contact_atoms_over_3.6_angstrom_from_the_semiconductors": 36, "structure_from_the_learned_potential": {"lattice_angstrom": [[3.079, 6.157, 0.0], [-9.236, 3.079, 0.0], [2.976, -4.378, 39.731]], "species": ["Pd", "Pd", "Pd", "Ge", "Ge", "Ge", "Ge", "Ge", "Ge", "Pd", "Pd", "Pd", "Pd", "Pd", "Pd", "Pd", "Pd", "Si", "Si", "Si", "Si", "Si", "Si", "Si", "C", "C", "C", "C", "C", "C", "C", "Si", "Si", "Si", "Si", "Si", "Si", "Si", "C", "C", "C", "C", "C", "C", "C", "Si", "Si", "Si", "Si", "Si", "Si", "Si", "C", "C", "C", "C", "C", "C", "C", "Si", "Si", "Si", "Si", "Si", "Si", "Si", "C", "C", "C", "C", "C", "C", "C", "Si", "Si", "Si", "Si", "Si", "Si", "Si", "C", "C", "C", "C", "C", "C", "C", "Si", "Si", "Si", "Si", "Si", "Si", "Si", "C", "C", "C", "C", "C", "C", "C", "Si", "Si", "Si", "Si", "Si", "Si", "Si", "C", "C", "C", "C", "C", "C", "C", "Si", "Si", "Si", "Si", "Si", "Si", "Si", "C", "C", "C", "C", "C", "C", "C", "Si", "Si", "Si", "Si", "Si", "Si", "Si", "C", "C", "C", "C", "C", "C", "C", "Si", "Si", "Si", "Si", "Si", "Si", "Si", "C", "C", "C", "C", "C", "C", "C", "Si", "Si", "Si", "Si", "Si", "Si", "Si", "C", "C", "C", "C", "C", "C", "C", "Si", "Si", "Si", "Si", "Si", "Si", "Si", "Pd", "Pd", "Pd", "Pd", "Pd", "Pd", "Ge", "Ge", "Ge", "Ge", "Ge", "Ge", "Pd", "Pd", "Pd", "Pd", "Pd", "Pd", "Ge", "Ge", "Ge", "Ge", "Ge", "Ge", "Pd", "Pd", "Pd", "Pd", "Pd", "Pd", "Ge", "Ge", "Ge", "Ge", "Ge", "Ge", "Pd", "Pd", "Pd"], "cartesian_positions_angstrom": [[-4.709, 3.734, -17.223], [-7.105, 6.8, -17.363], [0.249, 7.08, -16.977], [-7.35, 4.367, -16.72], [-2.325, 7.565, -16.494], [-0.113, 4.609, -16.286], [-5.853, 7.743, -15.535], [-0.673, 1.646, -15.62], [-3.326, 4.825, -15.442], [-5.734, 5.26, -14.973], [-3.783, 7.109, -14.451], [1.498, 5.933, -14.425], [-4.526, 2.811, -14.383], [1.168, 3.208, -14.347], [-1.262, 6.209, -14.352], [-1.561, 3.465, -14.321], [-7.898, 3.508, -14.294], [-6.257, 6.132, -12.67], [-6.154, 3.067, -12.645], [-3.075, 3.069, -12.527], [-2.843, 6.188, -12.508], [2.946, 6.155, -12.512], [0.09, 6.156, -12.456], [-0.12, 3.1, -12.455], [-6.158, 4.623, -11.512], [-6.157, 7.661, -11.498], [-3.081, 4.642, -11.464], [-3.055, 7.72, -11.445], [-0.034, 1.539, -11.417], [-3.063, 1.558, -11.399], [-0.005, 4.62, -11.373], [-4.614, 7.689, -10.389], [-4.632, 4.642, -10.387], [-7.691, 4.613, -10.38], [1.554, 4.6, -10.342], [-4.612, 1.565, -10.334], [-1.552, 4.631, -10.32], [-1.546, 1.548, -10.306], [-7.697, 3.072, -9.291], [-4.623, 6.166, -9.28], [-4.619, 3.111, -9.272], [-7.689, 6.142, -9.268], [1.547, 6.147, -9.254], [-1.547, 6.176, -9.253], [-1.546, 3.092, -9.238], [-6.161, 3.086, -8.18], [-6.154, 6.155, -8.173], [-6.149, 9.234, -8.172], [-3.088, 6.167, -8.17], [0.005, 3.079, -8.164], [-0.0, 6.157, -8.164], [-3.088, 3.093, -8.16], [-3.082, 7.706, -7.086], [-6.159, 4.62, -7.083], [0.004, 1.538, -7.082], [-6.153, 7.696, -7.084], [-3.082, 1.545, -7.082], [0.002, 4.619, -7.079], [-3.084, 4.63, -7.077], [-4.621, 1.543, -5.99], [-1.539, 1.54, -5.991], [-4.617, 7.7, -5.989], [1.543, 4.619, -5.989], [-7.695, 4.619, -5.988], [-1.54, 4.62, -5.988], [-4.621, 4.621, -5.987], [-1.54, 3.079, -4.903], [-1.54, 6.16, -4.903], [-7.696, 6.159, -4.902], [1.539, 6.158, -4.902], [-4.619, 3.081, -4.901], [-4.619, 6.16, -4.901], [-7.697, 3.08, -4.901], [0.0, 0.0, -3.81], [0.0, 3.079, -3.81], [-6.157, 3.079, -3.81], [-6.157, 6.157, -3.81], [0.0, 6.157, -3.81], [-3.079, 3.079, -3.81], [-3.079, 6.157, -3.81], [0.0, 1.539, -2.721], [0.0, 4.618, -2.721], [-6.157, 4.618, -2.721], [-6.157, 7.696, -2.721], [-3.079, 1.539, -2.721], [-3.079, 4.618, -2.721], [-3.079, 7.696, -2.721], [-4.618, 7.696, -1.633], [-7.696, 4.618, -1.633], [-4.618, 1.539, -1.633], [-4.618, 4.618, -1.633], [1.539, 4.618, -1.633], [-1.539, 1.539, -1.633], [-1.539, 4.618, -1.633], [-7.696, 3.079, -0.544], [-7.696, 6.157, -0.544], [-4.618, 3.079, -0.544], [-4.618, 6.157, -0.544], [1.539, 6.157, -0.544], [-1.539, 3.079, -0.544], [-1.539, 6.157, -0.544], [-3.079, 6.157, 0.544], [-6.157, 3.079, 0.544], [0.0, 6.157, 0.544], [-3.079, 3.079, 0.544], [-6.157, 6.157, 0.544], [0.0, 0.0, 0.544], [0.0, 3.079, 0.544], [-3.079, 7.696, 1.633], [-6.157, 4.618, 1.633], [-3.079, 1.539, 1.633], [-3.079, 4.618, 1.633], [-6.157, 7.696, 1.633], [0.0, 1.539, 1.633], [0.0, 4.618, 1.633], [-1.539, 4.618, 2.721], [-4.618, 1.539, 2.721], [1.539, 4.618, 2.721], [-1.539, 1.539, 2.721], [-4.618, 4.618, 2.721], [-4.618, 7.696, 2.721], [-7.696, 4.618, 2.721], [-1.539, 6.157, 3.81], [-4.618, 3.079, 3.81], [1.539, 6.157, 3.81], [-1.539, 3.079, 3.81], [-4.618, 6.157, 3.81], [-7.696, 3.079, 3.81], [1.539, 3.079, 3.81], [0.0, 3.078, 4.897], [0.001, 6.157, 4.899], [-6.157, 6.155, 4.898], [-0.0, -0.002, 4.898], [-3.078, 3.077, 4.898], [-3.078, 6.155, 4.899], [-6.158, 3.076, 4.899], [-0.002, 1.539, 5.987], [-6.157, 4.616, 5.99], [-3.076, 4.615, 5.992], [0.003, 4.616, 5.991], [-3.079, 1.539, 5.994], [-3.08, 7.693, 5.993], [-6.159, 7.693, 5.993], [-7.7, 4.618, 7.073], [-1.534, 4.613, 7.077], [-1.536, 1.535, 7.079], [-4.616, 4.616, 7.077], [-4.619, 1.537, 7.08], [-4.62, 7.689, 7.08], [1.54, 4.613, 7.084], [-7.701, 3.08, 8.161], [-1.538, 6.15, 8.171], [-1.524, 3.074, 8.177], [1.538, 6.155, 8.179], [-7.699, 6.15, 8.181], [-4.616, 3.08, 8.176], [-4.62, 6.146, 8.182], [-9.228, 3.079, 9.255], [-6.171, 3.09, 9.248], [-0.007, 6.153, 9.261], [-3.062, 3.072, 9.248], [-3.071, 6.148, 9.258], [-6.164, 6.134, 9.269], [0.007, 3.074, 9.284], [-3.081, 7.705, 10.317], [-6.158, 7.682, 10.327], [-3.069, 1.53, 10.349], [-3.065, 4.604, 10.351], [-0.006, 4.635, 10.38], [0.011, 1.528, 10.371], [-6.178, 4.603, 10.389], [-4.617, 1.718, 11.379], [-4.614, 7.645, 11.393], [1.563, 4.704, 11.431], [-1.535, 1.474, 11.448], [-4.603, 4.512, 11.436], [-1.554, 4.551, 11.474], [-7.714, 4.58, 11.534], [-4.562, 6.058, 13.205], [-1.481, 2.943, 13.25], [1.5, 3.264, 13.262], [-7.737, 2.842, 13.251], [1.725, 6.148, 13.359], [-4.537, 3.075, 13.404], [-2.09, 6.562, 13.318], [-0.339, 5.037, 14.104], [-6.402, 4.547, 14.285], [-5.978, 7.766, 14.98], [-2.007, 1.564, 15.272], [-3.822, 4.656, 15.356], [-3.463, 7.189, 15.659], [-8.556, 4.124, 15.712], [-1.363, 3.894, 16.004], [1.276, 5.472, 16.391], [-3.968, 2.463, 16.55], [-6.103, 5.738, 16.517], [0.635, 3.042, 17.234], [-1.487, 6.186, 17.087], [-6.528, 3.145, 17.076], [-0.271, 0.395, 18.078], [-2.377, 3.368, 18.307], [-4.37, 6.647, 18.095], [-7.013, 7.19, 18.843], [-2.885, 0.863, 18.782], [-4.986, 4.149, 18.779], [-0.292, 2.426, 19.587], [-2.431, 5.614, 19.478], [-7.53, 2.644, 19.463], [0.176, 4.925, 20.206], [-4.951, 1.929, 20.01], [-6.879, 5.085, 20.261], [-5.984, 7.769, 21.148], [-1.967, 1.472, 21.186], [-4.063, 4.73, 21.194], [-8.398, 4.043, 21.957], [-1.466, 3.923, 21.847], [-3.539, 7.228, 21.75]]}, "structure_relaxed_in_r2scan": {"lattice_angstrom": [[3.079, 6.157, 0.0], [-9.236, 3.079, 0.0], [2.949, -4.438, 39.761]], "species": ["Pd", "Pd", "Pd", "Ge", "Ge", "Ge", "Ge", "Ge", "Ge", "Pd", "Pd", "Pd", "Pd", "Pd", "Pd", "Pd", "Pd", "Si", "Si", "Si", "Si", "Si", "Si", "Si", "C", "C", "C", "C", "C", "C", "C", "Si", "Si", "Si", "Si", "Si", "Si", "Si", "C", "C", "C", "C", "C", "C", "C", "Si", "Si", "Si", "Si", "Si", "Si", "Si", "C", "C", "C", "C", "C", "C", "C", "Si", "Si", "Si", "Si", "Si", "Si", "Si", "C", "C", "C", "C", "C", "C", "C", "Si", "Si", "Si", "Si", "Si", "Si", "Si", "C", "C", "C", "C", "C", "C", "C", "Si", "Si", "Si", "Si", "Si", "Si", "Si", "C", "C", "C", "C", "C", "C", "C", "Si", "Si", "Si", "Si", "Si", "Si", "Si", "C", "C", "C", "C", "C", "C", "C", "Si", "Si", "Si", "Si", "Si", "Si", "Si", "C", "C", "C", "C", "C", "C", "C", "Si", "Si", "Si", "Si", "Si", "Si", "Si", "C", "C", "C", "C", "C", "C", "C", "Si", "Si", "Si", "Si", "Si", "Si", "Si", "C", "C", "C", "C", "C", "C", "C", "Si", "Si", "Si", "Si", "Si", "Si", "Si", "C", "C", "C", "C", "C", "C", "C", "Si", "Si", "Si", "Si", "Si", "Si", "Si", "Pd", "Pd", "Pd", "Pd", "Pd", "Pd", "Ge", "Ge", "Ge", "Ge", "Ge", "Ge", "Pd", "Pd", "Pd", "Pd", "Pd", "Pd", "Ge", "Ge", "Ge", "Ge", "Ge", "Ge", "Pd", "Pd", "Pd", "Pd", "Pd", "Pd", "Ge", "Ge", "Ge", "Ge", "Ge", "Ge", "Pd", "Pd", "Pd"], "cartesian_positions_angstrom": [[-4.885, 3.862, -17.25], [-7.236, 6.998, -17.294], [0.364, 6.842, -17.076], [-7.311, 4.52, -16.65], [-2.051, 7.615, -16.502], [-0.301, 4.505, -16.32], [-5.778, 7.774, -15.525], [-0.664, 1.641, -15.681], [-3.342, 4.808, -15.528], [-5.683, 5.354, -14.773], [-3.65, 7.118, -14.584], [1.57, 5.974, -14.4], [-4.514, 2.864, -14.374], [1.139, 3.254, -14.409], [-1.164, 6.217, -14.378], [-1.58, 3.447, -14.322], [-7.856, 3.53, -14.27], [-6.37, 6.11, -12.604], [-6.138, 3.07, -12.62], [-3.073, 3.062, -12.512], [-2.832, 6.195, -12.551], [2.984, 6.151, -12.492], [0.114, 6.146, -12.452], [-0.1, 3.088, -12.456], [-6.171, 4.61, -11.47], [-6.157, 7.648, -11.485], [-3.083, 4.647, -11.471], [-3.059, 7.708, -11.453], [-0.029, 1.531, -11.401], [-3.062, 1.545, -11.394], [-0.002, 4.614, -11.369], [-4.61, 7.672, -10.385], [-4.63, 4.642, -10.382], [-7.698, 4.6, -10.354], [1.55, 4.592, -10.333], [-4.615, 1.553, -10.339], [-1.552, 4.629, -10.328], [-1.546, 1.54, -10.303], [-7.698, 3.058, -9.277], [-4.622, 6.157, -9.266], [-4.617, 3.099, -9.271], [-7.691, 6.138, -9.251], [1.546, 6.141, -9.246], [-1.547, 6.167, -9.248], [-1.549, 3.088, -9.238], [-6.159, 3.077, -8.18], [-6.153, 6.15, -8.167], [-6.149, 9.225, -8.167], [-3.087, 6.161, -8.167], [0.001, 3.078, -8.162], [-0.002, 6.152, -8.163], [-3.088, 3.087, -8.162], [-3.081, 7.7, -7.08], [-6.157, 4.612, -7.08], [0.002, 1.534, -7.08], [-6.155, 7.69, -7.076], [-3.082, 1.54, -7.08], [0.0, 4.616, -7.073], [-3.084, 4.623, -7.074], [-4.62, 1.538, -5.99], [-1.539, 1.538, -5.991], [-4.617, 7.696, -5.987], [1.541, 4.616, -5.987], [-7.696, 4.616, -5.99], [-1.542, 4.617, -5.987], [-4.62, 4.616, -5.987], [-1.54, 3.077, -4.9], [-1.54, 6.157, -4.899], [-7.696, 6.155, -4.899], [1.539, 6.157, -4.899], [-4.618, 3.076, -4.898], [-4.618, 6.156, -4.899], [-7.696, 3.078, -4.898], [0.0, 0.0, -3.81], [0.0, 3.079, -3.81], [-6.157, 3.079, -3.81], [-6.157, 6.157, -3.81], [0.0, 6.157, -3.81], [-3.079, 3.079, -3.81], [-3.079, 6.157, -3.81], [0.0, 1.539, -2.721], [0.0, 4.618, -2.721], [-6.157, 4.618, -2.721], [-6.157, 7.696, -2.721], [-3.079, 1.539, -2.721], [-3.079, 4.618, -2.721], [-3.079, 7.696, -2.721], [-4.618, 7.696, -1.633], [-7.696, 4.618, -1.633], [-4.618, 1.539, -1.633], [-4.618, 4.618, -1.633], [1.539, 4.618, -1.633], [-1.539, 1.539, -1.633], [-1.539, 4.618, -1.633], [-7.696, 3.079, -0.544], [-7.696, 6.157, -0.544], [-4.618, 3.079, -0.544], [-4.618, 6.157, -0.544], [1.539, 6.157, -0.544], [-1.539, 3.079, -0.544], [-1.539, 6.157, -0.544], [-3.079, 6.157, 0.544], [-6.157, 3.079, 0.544], [0.0, 6.157, 0.544], [-3.079, 3.079, 0.544], [-6.157, 6.157, 0.544], [0.0, 0.0, 0.544], [0.0, 3.079, 0.544], [-3.079, 7.696, 1.633], [-6.157, 4.618, 1.633], [-3.079, 1.539, 1.633], [-3.079, 4.618, 1.633], [-6.157, 7.696, 1.633], [0.0, 1.539, 1.633], [0.0, 4.618, 1.633], [-1.539, 4.618, 2.721], [-4.618, 1.539, 2.721], [1.539, 4.618, 2.721], [-1.539, 1.539, 2.721], [-4.618, 4.618, 2.721], [-4.618, 7.696, 2.721], [-7.696, 4.618, 2.721], [-1.539, 6.157, 3.81], [-4.618, 3.079, 3.81], [1.539, 6.157, 3.81], [-1.539, 3.079, 3.81], [-4.618, 6.157, 3.81], [-7.696, 3.079, 3.81], [1.539, 3.079, 3.81], [0.001, 3.078, 4.898], [0.001, 6.156, 4.899], [-6.156, 6.157, 4.899], [0.001, -0.001, 4.899], [-3.078, 3.078, 4.898], [-3.077, 6.157, 4.899], [-6.157, 3.079, 4.9], [0.0, 1.538, 5.985], [-6.154, 4.619, 5.989], [-3.075, 4.617, 5.987], [0.004, 4.616, 5.988], [-3.077, 1.539, 5.989], [-3.076, 7.696, 5.99], [-6.154, 7.694, 5.99], [-7.697, 4.619, 7.073], [-1.534, 4.615, 7.074], [-1.536, 1.535, 7.076], [-4.612, 4.619, 7.077], [-4.615, 1.54, 7.079], [-4.614, 7.694, 7.08], [1.543, 4.616, 7.081], [-7.694, 3.083, 8.156], [-1.532, 6.153, 8.164], [-1.527, 3.076, 8.164], [1.543, 6.156, 8.171], [-7.693, 6.153, 8.17], [-4.612, 3.082, 8.17], [-4.608, 6.152, 8.174], [-9.223, 3.08, 9.254], [-6.165, 3.096, 9.252], [-0.001, 6.15, 9.257], [-3.061, 3.075, 9.248], [-3.061, 6.154, 9.259], [-6.154, 6.143, 9.262], [0.006, 3.072, 9.267], [-3.073, 7.713, 10.317], [-6.148, 7.688, 10.321], [-3.064, 1.527, 10.343], [-3.054, 4.609, 10.346], [0.002, 4.626, 10.361], [0.014, 1.535, 10.35], [-6.161, 4.614, 10.372], [-4.614, 1.69, 11.38], [-4.606, 7.663, 11.4], [1.565, 4.639, 11.426], [-1.524, 1.492, 11.436], [-4.593, 4.58, 11.437], [-1.534, 4.509, 11.452], [-7.704, 4.633, 11.504], [-4.526, 6.113, 13.234], [-1.429, 2.931, 13.257], [1.631, 3.279, 13.332], [-7.901, 2.949, 13.207], [1.57, 6.154, 13.331], [-4.483, 3.107, 13.394], [-2.075, 6.686, 13.421], [-0.442, 5.026, 14.116], [-6.38, 4.445, 14.283], [-6.011, 7.73, 14.938], [-2.007, 1.567, 15.251], [-3.868, 4.742, 15.389], [-3.525, 7.296, 15.628], [-8.425, 3.958, 15.821], [-1.488, 3.897, 16.0], [1.27, 5.479, 16.343], [-4.009, 2.488, 16.491], [-6.142, 5.739, 16.518], [0.548, 3.0, 17.196], [-1.523, 6.211, 17.036], [-6.542, 3.079, 17.214], [-0.364, 0.411, 18.133], [-2.453, 3.411, 18.295], [-4.458, 6.688, 18.108], [-7.106, 7.206, 18.824], [-2.959, 0.922, 18.779], [-4.997, 4.168, 18.794], [-0.38, 2.501, 19.605], [-2.45, 5.667, 19.427], [-7.612, 2.613, 19.534], [0.116, 4.97, 20.188], [-4.983, 1.97, 20.059], [-6.978, 5.09, 20.245], [-6.09, 7.68, 21.224], [-2.067, 1.577, 21.212], [-3.952, 4.698, 21.154], [-8.57, 4.08, 21.906], [-1.3, 3.906, 22.023], [-3.541, 7.179, 21.732]]}}, {"contact_face": "(010)", "contact_strains_percent": [6.6, -2.0], "area_angstrom2": 37.9, "formula": "C36Ge16Pd17Si40", "electron_barrier_eV": 0.66, "hole_barrier_eV": 1.56, "interface_energy_J_per_m2": 1.5, "k_mesh": [4, 4, 1], "largest_force_eV_per_angstrom": 0.083, "relaxation_settled": true, "thickest_mixed_layer_angstrom": 0.0, "contact_atoms": 33, "contact_atoms_over_3.6_angstrom_from_the_semiconductors": 24, "structure_from_the_learned_potential": {"lattice_angstrom": [[6.157, 0.0, 0.0], [0.0, 6.157, 0.0], [-0.36, -0.836, 35.985]], "species": ["Pd", "Pd", "Ge", "Ge", "Ge", "Ge", "Pd", "Pd", "Si", "Si", "Si", "Si", "C", "C", "C", "C", "Si", "Si", "Si", "Si", "C", "C", "C", "C", "Si", "Si", "Si", "Si", "C", "C", "C", "C", "Si", "Si", "Si", "Si", "C", "C", "C", "C", "Si", "Si", "Si", "Si", "C", "C", "C", "C", "Si", "Si", "Si", "Si", "C", "C", "C", "C", "Si", "Si", "Si", "Si", "C", "C", "C", "C", "Si", "Si", "Si", "Si", "C", "C", "C", "C", "Si", "Si", "Si", "Si", "C", "C", "C", "C", "Si", "Si", "Si", "Si", "Pd", "Pd", "Ge", "Ge", "Pd", "Ge", "Ge", "Pd", "Pd", "Pd", "Ge", "Pd", "Ge", "Ge", "Ge", "Pd", "Pd", "Pd", "Ge", "Pd", "Ge", "Ge", "Ge", "Pd", "Pd"], "cartesian_positions_angstrom": [[0.016, 4.213, -14.208], [3.048, 4.987, -14.139], [4.95, 0.436, -14.068], [1.904, 2.6, -14.068], [4.454, 3.651, -12.482], [1.254, 5.545, -12.437], [0.043, 1.685, -12.249], [3.126, 1.358, -12.245], [4.641, 1.515, -10.387], [1.563, 1.571, -10.384], [4.228, 4.579, -10.282], [1.854, 4.673, -10.271], [4.634, 6.145, -9.286], [1.532, 3.094, -9.275], [4.595, 3.039, -9.257], [1.553, 0.056, -9.241], [6.144, 3.083, -8.195], [0.008, 6.156, -8.187], [3.09, 0.027, -8.157], [3.069, 3.063, -8.154], [6.151, 1.542, -7.095], [-0.0, 4.618, -7.095], [3.081, 4.624, -7.088], [3.08, 1.544, -7.059], [1.537, 4.618, -5.995], [4.621, 4.621, -5.992], [1.53, 1.539, -5.988], [4.623, 1.545, -5.984], [1.536, -0.001, -4.903], [1.538, 3.079, -4.903], [4.619, 0.002, -4.902], [4.62, 3.084, -4.9], [3.079, 3.079, -3.81], [3.079, 0.0, -3.81], [6.157, 3.079, -3.81], [6.157, 0.0, -3.81], [3.079, 4.618, -2.721], [3.079, 1.539, -2.721], [6.157, 4.618, -2.721], [6.157, 1.539, -2.721], [4.618, 1.539, -1.633], [4.618, 4.618, -1.633], [1.539, 1.539, -1.633], [1.539, 4.618, -1.633], [4.618, 3.079, -0.544], [4.618, 0.0, -0.544], [1.539, 3.079, -0.544], [1.539, 0.0, -0.544], [0.0, 0.0, 0.544], [0.0, 3.079, 0.544], [3.079, 0.0, 0.544], [3.079, 3.079, 0.544], [0.0, 1.539, 1.633], [0.0, 4.618, 1.633], [3.079, 1.539, 1.633], [3.079, 4.618, 1.633], [1.539, 4.618, 2.721], [1.539, 1.539, 2.721], [4.618, 4.618, 2.721], [4.618, 1.539, 2.721], [1.539, 0.0, 3.81], [1.539, 3.079, 3.81], [4.618, 0.0, 3.81], [4.618, 3.079, 3.81], [3.075, 3.082, 4.896], [3.075, -0.006, 4.899], [6.161, 3.073, 4.9], [6.161, -0.001, 4.9], [3.069, 1.54, 5.977], [0.011, 4.613, 5.988], [3.073, 4.613, 6.001], [0.004, 1.536, 6.001], [4.598, 1.54, 7.062], [4.634, 4.618, 7.069], [1.555, 1.538, 7.089], [1.532, 4.607, 7.104], [4.597, 6.15, 8.136], [4.616, 3.089, 8.146], [1.55, 6.145, 8.191], [1.542, 3.073, 8.209], [6.144, 0.343, 9.175], [6.127, 2.746, 9.239], [3.108, 3.154, 9.26], [3.09, 6.04, 9.277], [3.509, 1.538, 10.961], [3.068, 4.502, 11.228], [5.264, 5.71, 11.29], [1.17, 1.469, 11.457], [5.752, 3.313, 11.601], [1.008, 4.748, 13.095], [3.802, 2.777, 13.219], [5.72, 1.004, 13.312], [2.744, 0.336, 13.406], [2.669, 4.103, 15.048], [1.501, 1.769, 14.964], [5.767, 3.424, 14.818], [4.615, 5.717, 14.983], [0.733, 4.825, 16.667], [3.889, 2.666, 16.704], [2.693, 0.321, 16.666], [5.791, 1.06, 16.659], [2.685, 4.136, 18.387], [1.537, 1.763, 18.409], [5.774, 3.392, 18.457], [4.615, 5.764, 18.406], [0.807, 4.884, 20.106], [3.847, 2.672, 20.115], [2.722, 0.341, 20.139], [5.782, 1.022, 20.15]]}, "structure_relaxed_in_r2scan": {"lattice_angstrom": [[6.157, 0.0, 0.0], [0.0, 6.157, 0.0], [-0.436, -0.823, 35.942]], "species": ["Pd", "Pd", "Ge", "Ge", "Ge", "Ge", "Pd", "Pd", "Si", "Si", "Si", "Si", "C", "C", "C", "C", "Si", "Si", "Si", "Si", "C", "C", "C", "C", "Si", "Si", "Si", "Si", "C", "C", "C", "C", "Si", "Si", "Si", "Si", "C", "C", "C", "C", "Si", "Si", "Si", "Si", "C", "C", "C", "C", "Si", "Si", "Si", "Si", "C", "C", "C", "C", "Si", "Si", "Si", "Si", "C", "C", "C", "C", "Si", "Si", "Si", "Si", "C", "C", "C", "C", "Si", "Si", "Si", "Si", "C", "C", "C", "C", "Si", "Si", "Si", "Si", "Pd", "Pd", "Ge", "Ge", "Pd", "Ge", "Ge", "Pd", "Pd", "Pd", "Ge", "Pd", "Ge", "Ge", "Ge", "Pd", "Pd", "Pd", "Ge", "Pd", "Ge", "Ge", "Ge", "Pd", "Pd"], "cartesian_positions_angstrom": [[0.052, 4.21, -14.24], [3.114, 4.972, -14.149], [4.965, 0.441, -14.061], [1.932, 2.607, -14.073], [4.521, 3.646, -12.476], [1.288, 5.534, -12.454], [0.04, 1.674, -12.268], [3.089, 1.347, -12.252], [4.628, 1.518, -10.396], [1.552, 1.565, -10.383], [4.232, 4.579, -10.273], [1.854, 4.669, -10.263], [4.635, 6.151, -9.293], [1.524, 3.088, -9.281], [4.59, 3.036, -9.257], [1.543, 0.053, -9.239], [6.14, 3.08, -8.201], [0.004, 6.154, -8.191], [3.086, 0.03, -8.167], [3.065, 3.062, -8.161], [6.149, 1.541, -7.094], [-0.003, 4.616, -7.096], [3.078, 4.624, -7.092], [3.076, 1.544, -7.059], [1.536, 4.619, -5.999], [4.619, 4.619, -5.998], [1.528, 1.537, -5.99], [4.622, 1.545, -5.988], [1.536, -0.002, -4.9], [1.537, 3.08, -4.902], [4.619, 0.001, -4.902], [4.619, 3.083, -4.898], [3.079, 3.079, -3.81], [3.079, 0.0, -3.81], [6.157, 3.079, -3.81], [6.157, 0.0, -3.81], [3.079, 4.618, -2.721], [3.079, 1.539, -2.721], [6.157, 4.618, -2.721], [6.157, 1.539, -2.721], [4.618, 1.539, -1.633], [4.618, 4.618, -1.633], [1.539, 1.539, -1.633], [1.539, 4.618, -1.633], [4.618, 3.079, -0.544], [4.618, 0.0, -0.544], [1.539, 3.079, -0.544], [1.539, 0.0, -0.544], [0.0, 0.0, 0.544], [0.0, 3.079, 0.544], [3.079, 0.0, 0.544], [3.079, 3.079, 0.544], [0.0, 1.539, 1.633], [0.0, 4.618, 1.633], [3.079, 1.539, 1.633], [3.079, 4.618, 1.633], [1.539, 4.618, 2.721], [1.539, 1.539, 2.721], [4.618, 4.618, 2.721], [4.618, 1.539, 2.721], [1.539, 0.0, 3.81], [1.539, 3.079, 3.81], [4.618, 0.0, 3.81], [4.618, 3.079, 3.81], [3.076, 3.084, 4.899], [3.075, -0.007, 4.902], [6.162, 3.075, 4.902], [6.162, -0.0, 4.904], [3.073, 1.54, 5.979], [0.015, 4.613, 5.991], [3.075, 4.614, 6.002], [0.006, 1.537, 6.005], [4.6, 1.541, 7.07], [4.636, 4.616, 7.07], [1.559, 1.538, 7.098], [1.534, 4.607, 7.111], [4.609, 6.145, 8.144], [4.613, 3.09, 8.151], [1.559, 6.142, 8.198], [1.546, 3.074, 8.216], [6.155, 0.355, 9.183], [6.128, 2.787, 9.254], [3.111, 3.144, 9.271], [3.101, 6.037, 9.285], [3.459, 1.521, 10.998], [3.073, 4.502, 11.228], [5.255, 5.752, 11.337], [1.115, 1.446, 11.439], [5.742, 3.337, 11.592], [1.025, 4.723, 13.081], [3.803, 2.799, 13.238], [5.72, 1.029, 13.338], [2.715, 0.35, 13.444], [2.635, 4.109, 15.072], [1.479, 1.792, 14.994], [5.755, 3.456, 14.845], [4.596, 5.73, 15.007], [0.738, 4.855, 16.672], [3.901, 2.661, 16.686], [2.698, 0.353, 16.683], [5.814, 1.052, 16.692], [2.663, 4.117, 18.347], [1.501, 1.791, 18.396], [5.736, 3.433, 18.434], [4.572, 5.759, 18.386], [0.83, 4.88, 20.09], [3.851, 2.681, 20.089], [2.741, 0.376, 20.082], [5.816, 0.987, 20.089]]}}], "notes_on_the_results": {"notes": ["the search could add or remove atoms at the chemical potentials given, as if from a reservoir, and the interface energy includes what that gained; had the two crystals been their only source, with pure elements left over, the same cells would give 1.91 J/m², or less if those elements reacted in turn"]}, "run_times": ["structure search with the learned potential PET-MAD, 3 runs (109 to 217 atoms): 717 to 1,326 s each on 16 vCPUs (AMD EPYC).", "r²SCAN relaxation in our DFT code, 3 runs (109 to 217 atoms): 55 to 300 s each on 16 vCPUs (AMD EPYC).", "r²SCAN single point in our DFT code (187 atoms): 598 s on 16 vCPUs (AMD EPYC).", "r²SCAN single point in our DFT code, 2 runs (109 to 217 atoms): 72 to 826 s each on 16 vCPUs (Intel Xeon)."]}